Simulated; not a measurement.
{"formula": "Co4RhIr", "space_group": "Immm", "property": "Bader charges", "method": {"name": "r²SCAN, with Bader's analysis of the density", "program": "our DFT code", "known_error": "In our tests on over 100 crystals, our DFT code's and VASP's mean charges of an element differed by 0.01 e in the median, and by about 0.3 e at most, in perchlorates, where our DFT code's match a calculation with all the electrons."}, "notes": ["A Bader charge is not an oxidation state: in a salt it's usually smaller, and in an alloy it also counts how the atoms share the space.", "Our own script averages the atoms' charges, and gives any maximum of the density on a bond between two like atoms of a non-metal or metalloid to those atoms.", "Electrons between the atoms, as in an electride, count as an atom's unless the density has a maximum there.", "The values leave out spin–orbit coupling.", "The remaining notes are on the crystal's structure and ground state.", "r²SCAN puts the magnetic metals Cr, Fe and Co too low in energy beside many of their compounds, so one that has been made can seem unstable, most of all where that element is among its competing phases.", "The magnetic orders were compared without spin–orbit coupling, which is strong on Rh and Ir, and can change which is lowest.", "r²SCAN can give a metal moments that are too large, or that the real one lacks, and can choose the wrong order."], "structure": {"cell": {"a": 4.045, "b": 5.149, "c": 7.002}, "sites": [["Co", "8l", 0, 0.2493, 0.3333], ["Rh", "2a", 0, 0, 0], ["Ir", "2d", 0.5, 0, 0.5]], "relaxed_in": "r²SCAN", "starting_structure": "a calculated one from the Alexandria database"}, "values": {"mean_charges_e": {"Co": 0.29, "Rh": -0.4, "Ir": -0.74}, "mean_basin_volumes_Å3": {"Co": 10.3, "Rh": 14.9, "Ir": 16.9}}, "ground_state": {"method": "r²SCAN", "program": "our DFT code", "energy_above_hull_meV_per_atom": 40, "magnetic_order": "ferromagnetic"}, "run_times": {"this_property": ["Our DFT code, r²SCAN single point with Bader charges (6 atoms, 1,152 k-points, spin-polarised): 2.9 min on 4 vCPUs (Intel Xeon)."]}}